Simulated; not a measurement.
{"formula": "BaCu2GeS4", "space_group": "P3_121", "property": "an insulator's quasiparticle gap, as photoemission measures it", "method": {"name": "G₀W₀, starting from the crystal as relaxed in r²SCAN", "program": "dft", "settings": {"start": "r²SCAN"}, "as_run": ["G₀W₀ from r²SCAN, by the DFT code, on the structure that r²SCAN relaxed in the DFT code, with the screening's full dependence on frequency and without spin–orbit coupling or phonons."], "by_quantity": ["band gap, least direct gap: G₀W₀ from r²SCAN"], "in_general": "One step of many-body perturbation theory corrects a starting functional's band edges for screened exchange and correlation. Excitons, phonons and spin–orbit coupling, which usually lower absorption edges, are left out. Started from r²SCAN it averaged 0.1 eV above 24 simple solids' measured gaps, and started from HSE06 0.3, scattering by 0.2. Those tests extrapolated the basis, where this calculation takes the DFT code's correction for it, and their errors needn't hold where compact d or f levels form a band edge. The DFT code calculates the quasiparticle levels. Our own scripts extrapolate them in k-points, apply the DFT code's correction for the incomplete basis, interpolate the corrections onto the crystal's denser bands, and for heavy atoms may estimate spin–orbit coupling from its effect in r²SCAN."}, "notes": ["G₀W₀ from r²SCAN, by the DFT code, on the structure that r²SCAN relaxed in the DFT code, with the screening's full dependence on frequency and without spin–orbit coupling or phonons."], "caution": "Some of these results are doubtful; see the notes after them.", "values": {"band_gap_by_G₀W₀_from_r²SCAN_in_eV": 2.41, "least_direct_gap_by_G₀W₀_from_r²SCAN_in_eV": 2.41, "excess_of_the_least_direct_gap_over_the_band_gap_by_G₀W₀_from_r²SCAN_in_eV": 0}, "structure": {"cell": {"a": 6.229, "c": 15.446}, "sites": [["Ba", "3a", 0.4318, 0, "1/3"], ["Cu", "6c", 0.0684, 0.4218, 0.4221], ["Ge", "3b", 0.2886, 0, "5/6"], ["S", "6c", 0.0461, 0.5306, 0.0528], ["S", "6c", 0.0944, 0.7632, 0.498]], "relaxed_in": "r²SCAN", "starting_structure": "a measured one from the Crystallography Open Database"}, "notes_on_the_results": {"notes": ["Band gap by G₀W₀: 2.41 eV, direct, at Γ.", "In r²SCAN, G₀W₀'s two edge states lie 1.46 eV apart. With bare exact exchange in place of r²SCAN's exchange and correlation they would lie 10.8 eV apart, so screening takes back 8.4 eV. The quasiparticles' weights Z are 0.71 at the top and 0.78 at the bottom.", "Convergence: 9 k-points, with the screening and the empty bands cut off at 100 eV, give an unconverged 1.98 eV between the final edge states. Extrapolating the mesh, from 4 and 9 points, changes that by +0.04 eV. The DFT code's own correction for the incomplete basis, taken from two further runs on that finer mesh, one without it and one with it and with the program's own choice of bands and screening cutoff, changes those states' separation by +0.38 eV. The numerical error is about ±0.25 eV, mostly from the basis. That error's share from the basis isn't measured for this crystal, but is taken as 40% of the correction, and at least 0.25 eV.", "The compact d levels of Cu converge very slowly with the basis in GW, so where they form a band edge, the gap rests on the DFT code's correction for that basis, and may be off by a few tenths of an eV. Spin–orbit coupling narrows r²SCAN's gap by 0.02 eV."], "on_the_method": {"caveats": ["The compact d levels of Cu converge very slowly with the basis in GW, so where they form a band edge, the gap rests on the DFT code's correction for that basis, and may be off by a few tenths of an eV.", "The numerical error is about ±0.25 eV, mostly from the basis. That error's share from the basis isn't measured for this crystal, but is taken as 40% of the correction, and at least 0.25 eV.", "It was published in P3₁, but has P3₁21 within 0.1 Å."], "uncertainty_of_the_calculation": {"band gap": "0.25 eV"}}}, "run_times": {"this_calculation": ["G₀W₀@r²SCAN quasiparticle energies with their ground state (24 atoms, 4 k-points, 1,308 bands, 100 eV screening cutoff): 62 s on 4 vCPUs (AMD EPYC).", "G₀W₀@r²SCAN quasiparticle energies with their ground state (24 atoms, 9 k-points, 1,308 bands, 100 eV screening cutoff): 48 s on 16 vCPUs (AMD EPYC).", "G₀W₀@r²SCAN quasiparticle energies without the basis correction, with their ground state (24 atoms, 9 k-points, 1,308 bands, 100 eV screening cutoff): 2.6 min on 4 vCPUs (Intel Xeon).", "G₀W₀@r²SCAN quasiparticle energies with the basis correction, with their ground state (24 atoms, 9 k-points, 780 bands, 101 eV screening cutoff): 2.5 min on 4 vCPUs (Intel Xeon).", "r²SCAN single point with band energies, 2 runs (24 atoms, 36 k-points, bands at 2 k-points): 26 to 28 s each on 4 vCPUs (AMD EPYC).", "r²SCAN+SOC single point with band energies (24 atoms, 36 k-points, with a search for the band edges over many further k-points): 54 s on 16 vCPUs (AMD EPYC).", "Together these used 55 vCPU-minutes."]}}